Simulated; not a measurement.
{"molecule": "c-C5H10", "what": "The cross section and rate for the ionisation of cyclopentane by electrons, with its polarisability, in the gas", "formula": "C5H10", "smiles": "C1CCCC1", "about": "Each species is calculated as one molecule in vacuum, in its lowest form found. Molecules are chosen to fill series, and some have never been made.", "series": ["The ions of alkanes, in the gas"], "method": {"structure": "The lowest form found of the neutral, a singlet, from starts that the learned potential OrbMol-v2 proposed. It was relaxed in ωB97X-D3(BJ), in PySCF.", "cross_section": "The binary-encounter-Bethe (BEB) model of Kim and Rudd (Phys. Rev. A 50, 3954), a formula with no fitted constant, on the binding and kinetic energies of Hartree–Fock orbitals from PySCF 2.15.1. Those are in def2-TZVP. The level with the largest share (100%) of the orbital that ωB97X-D3(BJ)'s ion lacks is moved to ωB97M-V's vertical ionisation energy, as is any that lies above that, and the others keep Hartree–Fock's energies, which are often too deep. The rates depend strongly on those levels, so they're rougher than the peak. It's the total over all the ions that a collision gives, but leaves out excitation followed by autoionisation. Orbitals of like energies are listed together.", "on_G₀W₀'s_levels": "The same sum, on ωB97X-D3(BJ)'s orbitals in that basis, with their binding energies from PySCF's G₀W₀ (density-fitted, by analytic continuation), and with no level moved. Each estimates a band of the photoelectron spectrum, without spin–orbit coupling, though beyond about 20 eV a real band often breaks up into satellites. Levels that DFT puts deeper than 40 eV only keep DFT's energies, and are marked so. A level's make-up is Löwdin's, in the free atoms' orbitals.", "dipole_and_polarisability": "ωB97M-V without its VV10 term, in PySCF, with all electrons in x2c-TZVPPall and diffuse functions. The polarisability is the electronic part alone, from the dipole in small static fields."}, "checks_against_measurements": ["On 13 measured peak cross sections of main-group molecules (etchants, CO2 and halides of Si, Ga, Ge and Sn), BEB on Hartree–Fock's levels is off by a mean of 1.54 Å² (20.6%), and it misses the limits that were set beforehand (20% in values, 50% in their differences, and 85% of those with the right sign). Its mean signed error is -9.8%, and its largest is 3.71 Å². Its differences between related molecules are 38% off, and 10 of the 11 that are clearly not zero have the right sign. On those 13, BEB on G₀W₀'s levels is off by 22.7%, and misses the limits too. On 7 more (alcohols, oxides of nitrogen and C2H2), which are too few to judge, the two are off by 12.5% and 20.6%, or 16.1% and 19.5% with a rough value for SiMe4.", "The rates, and the cross sections away from the peak, aren't checked.", "On 240 measured photoelectron bands up to 20 eV, of 50 small closed-shell molecules with no metal (matched in order), G₀W₀ is off by a mean of 0.24 eV (1.6%) and at most 1.0 eV, which passes the limit of 3% that was set beforehand. On 58 measured first bands of closed shells, many with heavy atoms, G₀W₀ is off by a mean of 0.15 eV (1.3%) and at most 0.5 eV, which passes the limit of 3% that was set beforehand. Radicals' aren't checked.", "On 16 measured polarisabilities (of hydrides, halides, three metallocenes and OsO4), ωB97M-V is off by a mean of 0.31 Å³ (3.6%), which passes the limit of 6% that was set beforehand, as do its trends. Its mean signed error is -2.2%, and its largest is 0.93 Å³. Its differences between related molecules are 11% off, and 23 of the 23 that are clearly not zero have the right sign."], "vertical_ionisation_energy_eV": {"ωB97M-V": 11.11, "PBE0-D3(BJ)": 10.81, "r²SCAN-D4": 10.54, "B2GP-PLYP-D3(BJ)": 11.19, "CCSD(T)": 11.42}, "Hartree–Fock_orbitals_[binding_eV,kinetic_eV,electrons]": [[12.1, 30.4, 2, "moved to the ionisation energy"], [12.4, 29.8, 2], [12.6, 34.7, 4], [12.9, 33.8, 4], [15.4, 26.1, 4], [17.5, 24.2, 4], [20.9, 33.9, 4], [25.9, 36.4, 4], [30.3, 33.8, 2], [305.1, 435.9, 10]], "BEB_cross_section_Å²": {"12 eV": 0.0932, "15 eV": 1.28, "20 eV": 4.03, "30 eV": 8.35, "50 eV": 12.0, "70 eV": 12.8, "100 eV": 12.5, "200 eV": 9.92, "500 eV": 5.8, "1000 eV": 3.51}, "its_peak": {"eV": 75, "Å²": 12.9}, "BEB_rate_coefficient_for_Maxwellian_electrons_m³_per_s": {"kT = 2 eV": {"value": 1.7e-16, "with_the_methods'_highest_and_lowest_ionisation_energies": [1.6e-16, 1.9e-16]}, "kT = 3 eV": {"value": 1.8e-15, "with_the_methods'_highest_and_lowest_ionisation_energies": [1.7e-15, 1.9e-15]}, "kT = 5 eV": {"value": 1.4e-14, "with_the_methods'_highest_and_lowest_ionisation_energies": [1.4e-14, 1.5e-14]}, "kT = 10 eV": {"value": 8.1e-14, "with_the_methods'_highest_and_lowest_ionisation_energies": [8e-14, 8.3e-14]}}, "on_G₀W₀'s_levels": {"G₀W₀_levels_[binding_eV,kinetic_eV,electrons,make-up]": [[11.6, 30.9, 2, "51% C 2p, 47% H 1s"], [11.9, 30.1, 2, "52% C 2p, 46% H 1s"], [11.9, 35.3, 4, "84% C 2p"], [12.1, 35.0, 4, "73% C 2p, 24% H 1s"], [14.4, 26.7, 4, "65% C 2p, 31% H 1s"], [16.3, 24.8, 4, "67% C 2p, 26% H 1s"], [18.9, 34.7, 4, "34% C 2p, 32% H 1s"], [22.8, 37.2, 4, "53% C 2s, 23% H 1s"], [26.1, 34.5, 2, "65% C 2s"], [279.2, 435.5, 10, "99% C 1s", "DFT's"]], "BEB_cross_section_Å²": {"12 eV": 0.0738, "15 eV": 1.68, "20 eV": 4.86, "30 eV": 9.65, "50 eV": 13.5, "70 eV": 14.2, "100 eV": 13.8, "200 eV": 10.8, "500 eV": 6.27, "1000 eV": 3.79}, "its_peak": {"eV": 72, "Å²": 14.2}, "BEB_rate_coefficient_for_Maxwellian_electrons_m³_per_s": {"kT = 2 eV": 2.2e-16, "kT = 3 eV": 2.2e-15, "kT = 5 eV": 1.7e-14, "kT = 10 eV": 9.4e-14}, "agreement": "Its first level, at 11.59 eV, is 4% above ωB97M-V's vertical ionisation energy. Its peak is 11% above that on Hartree–Fock's levels, and its rate at kT = 3 eV is 25% above theirs."}, "in_ωB97M-V": {"dipole_moment_D": 0.02, "mean_polarisability_Å³": 8.95}, "atoms_in_ωB97X-D3(BJ)_Å": "C 0.000 0.000 0.000; C 1.385 -0.701 -0.064; C 2.426 0.435 -0.114; C 1.731 1.599 0.600; C 0.297 1.515 0.065; H -0.634 -0.252 -0.864; H -0.552 -0.323 0.897; H 1.474 -1.382 -0.925; H 1.542 -1.315 0.838; H 3.390 0.154 0.338; H 2.627 0.720 -1.161; H 1.738 1.428 1.692; H 2.209 2.575 0.417; H -0.432 2.068 0.677; H 0.264 1.950 -0.949", "run_times": ["ωB97X-D3(BJ) relaxations of a neutral species, with its vibrations, and its single points in four functionals and with spin–orbit coupling, and its ions at that structure, its Hartree–Fock orbitals and its dipole in small fields, in PySCF (15 atoms): 414 s on 4 vCPUs (AMD EPYC).", "ωB97X-D3(BJ) single points of a neutral and its cation, with the neutral's Hartree–Fock orbitals and G0W0 levels, in PySCF (15 atoms): 42 s on 4 vCPUs (AMD EPYC)."]}